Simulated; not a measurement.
{"formula": "LuNiSi3", "space_group": "Cmmm", "property": "relaxed structure and ground state", "method": {"name": "B3LYP", "program": "dft", "in_general": "The crystal is relaxed with density functional theory in a plane-wave PAW code, using B3LYP, a hybrid functional that was fitted to molecules, with a fifth of exact exchange, with spin. DFT starts from a learned potential's guess (PET-MAD or PET-OMat) where that lies near the starting structure, and from the starting structure too where the guess goes far. A few collinear magnetic orders are tried wherever a moment survives, and the relaxation keeps the starting symmetry unless such an order lowers it. All this is at 0 K, for perfectly ordered crystals, without zero-point energy, spin–orbit coupling, a Hubbard U or long-range dispersion forces. Here r²SCAN relaxes each crystal first and searches its magnetic orders. B3LYP then relaxes it again on a coarser k-mesh, and its energy is corrected to the usual mesh by the change that r²SCAN shows between the two. In HSE06, where we tested it, that leaves an error of about 2 meV per atom in an insulator, and up to 20 in a metal. Where both functionals give a crystal no moments and a gap of over 0.15 eV, and r²SCAN shows that the coarser mesh displaces its structure, that is corrected in the same way.", "caveats": ["Elemental Ni's magnetic order and energy are in doubt, since its d orbitals have several states. In our tests in HSE06, a ferromagnet of lower symmetry lay 0.05 eV per atom below the cubic one that was compared."]}, "notes": ["B3LYP began from r²SCAN's result, and ran on a coarser k-mesh. Its energy is corrected to the usual mesh by the change that r²SCAN shows between the two, which in a metal leaves it uncertain by 5 to 20 meV per atom.", "Elemental Ni's magnetic order and energy are in doubt, since its d orbitals have several states. In our tests in HSE06, a ferromagnet of lower symmetry lay 0.05 eV per atom below the cubic one that was compared."], "structure": {"cell": {"a": 3.928, "b": 20.872, "c": 3.952}, "sites": [["Lu", "4i", 0, 0.1692, 0], ["Ni", "4j", 0, 0.3899, 0.5], ["Si", "4i", 0, 0.4435, 0], ["Si", "4j", 0, 0.0566, 0.5], ["Si", "4j", 0, 0.2821, 0.5]], "relaxed_in": "B3LYP", "starting_structure": "a calculated one, made by putting other elements into a structure from the Materials Project or the Crystallography Open Database and relaxing it with the learned potential PET-OMat", "before_relaxation": {"space_group": "Cmmm", "cell": {"a": 3.9, "b": 20.85, "c": 3.896}, "sites": [["Lu", "4i", 0, 0.1686, 0], ["Ni", "4j", 0, 0.3879, 0.5], ["Si", "4i", 0, 0.4437, 0], ["Si", "4j", 0, 0.0565, 0.5], ["Si", "4j", 0, 0.2814, 0.5]]}}, "values": {"volume_Å3_per_atom": 16.2, "density_g_per_cm3": 6.52, "formation_energy_eV_per_atom": -0.52, "band_gap_eV": 0.0, "magnetic_order": "none"}, "notes_on_the_results": {"notes": ["Relaxed LuNiSi₃: space group Cmmm, 10 atoms in the primitive cell, 16.20 Å³ per atom, 6.52 g/cm³", "Neighbours: Lu has 10 Si at 2.97 to 3.08 Å and 4 Ni at 3.05 Å. Ni has 5 Si (1 at 2.25, 2 at 2.26 and 2 at 2.27 Å) and 4 Lu at 3.05 Å. Si1 has 2 Ni at 2.27 Å, 1 Si at 2.36 Å and 2 Lu at 3.06 Å [4 more Si at 2.79 Å]. Si2 has 2 Ni at 2.26 Å, 1 Si at 2.36 Å and 2 Lu at 3.07 Å [4 more Si at 2.79 Å]. Si3 has 1 Ni at 2.25 Å, 2 Si at 2.38 Å and 6 Lu (4 at 2.97 and 2 at 3.08 Å). The shortest Lu–Lu distance is 3.90 Å and Ni–Ni 3.93 Å.", "Formation energy: −0.520 eV per atom, from hcp Lu (space group P6_3/mmc, ferromagnetic in the lowest state that our search found in B3LYP, unlike the real metal), ferromagnetic fcc Ni (space group Fm-3m) and Si (space group Fd-3m).", "Magnetism: no moments. No lower state with moments came from a search in r²SCAN, or from a start with high spins in B3LYP.", "r²SCAN had relaxed the crystal to 15.62 Å³ per atom.", "Band gap (B3LYP): none, so it is a metal."]}, "run_times": {"this_calculation": ["The learned potential PET-OMat, first guess at the structure, which DFT may not use (10 atoms): 8 s on 4 vCPUs (AMD EPYC).", "r²SCAN single point, 7 runs (10 atoms): from 10 s (100 k-points) to 39 s (640 k-points) on 4 vCPUs (Intel Xeon), summing to 2.6 min.", "r²SCAN relaxation, 2 runs (10 atoms): 10 s (640 k-points, 4 steps) and 11 s (240 k-points, 5 steps) on 16 vCPUs.", "B3LYP single point, 3 runs (10 atoms, 100 k-points): from 1.7 min to 4.1 min (spin-polarised) on 16 vCPUs, summing to 8.9 min.", "B3LYP relaxation (10 atoms, 100 k-points, 6 steps): 8.4 min on 16 vCPUs (AMD EPYC).", "Together these used 4.9 vCPU-hours."]}}